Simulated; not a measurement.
{"formula": "Ta3W3B4", "space_group": "Amm2", "property": "optical response and colour of a metal", "method": {"name": "r²SCAN", "program": "dft", "known_error": "In our tests on 21 metals, its reflectance near 633 nm missed the measured one by 4 percentage points in the median, but by 19 to 28 in copper, TiN and AuAl₂, and in an earlier test by 38 in VN."}, "notes": ["The spectrum is that of independent particles, without local fields or spin–orbit coupling. The free electrons' damping isn't calculated, but taken as 0.1 eV. The transitions between bands are smeared by 0.1 eV, and their lifetimes, which would smooth peaks and dips, are left out.", "A reflectance is a flat surface's at normal incidence, and the colour is that of its mirror reflection in daylight. They and ε are means over polarisations. The film is free-standing and has that mean ε, and the sunlight is AM1.5G. The sphere is far smaller than the wavelength, and a value for a range is a mean over photon energy.", "The lowest plasmon is taken as the first energy at which ε₁ rises through zero with an ε₂ under 2, or under 5 if that zero is sharp."], "caution": "The crystal's structure or ground state is in some doubt; see the notes after the results.", "structure": {"cell": {"a": 3.252, "b": 8.61, "c": 8.554}, "sites": [["Ta", "2a", 0, 0, 0], ["Ta", "4d", 0, 0.1767, 0.3259], ["W", "2a", 0, 0, 0.6502], ["W", "4e", 0.5, 0.2488, 0.5761], ["B", "2b", 0.5, 0, 0.2125], ["B", "2b", 0.5, 0, 0.4403], ["B", "4e", 0.5, 0.111, 0.8235]], "relaxed_in": "r²SCAN", "starting_structure": "a calculated one from the Alexandria database"}, "values": {"unscreened_plasma_energy_of_free_electrons_eV": 4.58, "least_unscreened_plasma_energy_over_polarisations_eV": 4.14, "polarisation_of_plasmon_and_onset": "along c", "lowest_plasmon_eV": null, "interband_onset_eV": null, "reflectance_percent": {"450 nm": 51, "550 nm": 52, "633 nm": 55, "650 nm": 56}, "permittivity_at_633_nm": {"ε1": 2.6, "ε2": 24}, "interband_ε2": {"0.5 eV": 49, "0.75 eV": 48, "1 eV": 40, "1.25 eV": 34, "1.5 eV": 27, "2 eV": 23, "3 eV": 19, "5 eV": 14}, "colour_CIELAB": {"L*": 77, "a*": 2, "b*": 1, "C*": 2}, "sunlight_absorbed_by_an_opaque_piece_percent": 42, "daylight_through_a_10_nm_film_percent": 21, "width_of_hyperbolic_range_eV": 0.0, "absorption_of_a_small_sphere_in_water_um2_per_um3": {"400 to 700 nm": 11, "700 to 1350 nm": 4.5}, "mean_interband_ε2_from_800_to_2500_nm": 40}, "ground_state": {"method": "r²SCAN", "program": "dft", "energy_above_hull_meV_per_atom": 5, "magnetic_order": "none"}, "notes_on_the_results": {"notes": ["The free electrons' plasma energy is 4.58 eV (4.1 along a, 4.7 along b and 4.9 along c). The plasmon is given for light polarised along c, where the crystal conducts best. That polarisation's ε₁ first rises through zero at 1.49 eV, but with an ε₂ of 27 that is too damped to count as a plasmon. That polarisation has no plasmon up to 24 eV.", "For light polarised along c, the ε₂ of the transitions between bands is already over 1 at 0.3 eV, the lowest energy that is looked at, so no onset is given.", "At 633 nm, by axis, ε is −1.2 + 26i along a, 4.6 + 21i along b and 4.3 + 26i along c. Depending on the polarisation, it reflects 59% along a, 52% along b and 55% along c, a contrast of 7 points.", "The absorption of a small sphere of it in water has no strong, clear peak between 0.5 and 5 eV, but rises to 37 μm² per μm³ by 5 eV. The sphere's plasmon needs ε₁ near −3.5 and a small ε₂.", "From 4.55 eV to 5.45 eV, ε₁ is negative for one polarisation and positive for another, and that is the widest of several such stretches. But to count as hyperbolic it has to be larger in size than ε₂ in both, and no such range is 0.05 eV wide. Within that stretch it comes nearest at 5.04 eV, where ε is 1.6 + 16i along a, −1.2 + 13i along b and −0.45 + 13i along c.", "The remaining notes are on the crystal's structure and ground state.", "Learned potentials relaxed some other structures of this formula and put them higher, and DFT didn't calculate them, so one may still be lower."]}, "run_times": {"this_property": ["r²SCAN single point with independent-particle optics (10 atoms, 450 k-points, 225-point k-mesh for the optics, 119 bands, k·p interpolation between the k-points): 84 s on 4 vCPUs (AMD EPYC)."]}}